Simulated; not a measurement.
{"property": "how strain changes a point defect's energies", "host": "B2 RuAl", "formula": "RuAl", "defect": "Mn on a site of Ru", "symbol": "Mn_Ru", "method": "Plane-wave PAW DFT, in a supercell of 128 sites with 6×6×6 k-points, Methfessel–Paxton smearing of 0.2 eV and the defect's own symmetry, at 0 K and without vibrations, dispersion or spin–orbit coupling. It started on that site and was rattled and relaxed, and no other site was searched. PBEsol relaxed the atoms to 0.005 eV/Å without strain, and to 0.01 at each strain of the series. r²SCAN and RPBE each moved the atoms again, without strain. Each method has its own lattice and elastic constants, and its cutoff's middle is 390 eV in PBEsol, 570 eV in r²SCAN and 390 eV in RPBE. Each relaxed cell was searched for lower electronic states of that symmetry. A strained one starts from the unstrained structure and magnetic order, so another form may come lower under strain. Dipoles come from the stress less the perfect supercell's, averaged over the defect's own symmetry.", "known_error": "On about 4×4×4 k-points the main method (PBEsol, or RPBE in Fe, Co and Ni) missed 63 measured volumes of solutes and vacancies in elemental metals by just over 25% of their mean size on average, with every clear sign right, which narrowly fails a mark that was set beforehand. It was worst in iron and for both vacancies that were checked, whose contractions came out about twice the measured ones. No compound was checked. The series' departures from straight lines depend on the k-mesh, and are unsure.", "definitions": "Strain and stress are positive in tension. The conventional cell's a lies along x and its b in the plane of x and y, and tensors are listed as xx, yy, zz, yz, xz and xy. The elastic dipole is minus the formation energy's slope in the strain, with the atoms' chemical potentials fixed. The relaxation volume is that energy's slope in the pressure, where 1 Å³ is 6.24 meV/GPa. It's the crystal's change of volume at a fixed number of sites. An atom's listed neighbours are only its nearest, and may leave out bonds that are over about a tenth longer. Under biaxial strain the crystal is a film on the named plane with a free face, and under uniaxial stress a bar along the named direction with free sides, both by linear elasticity.", "notes": [], "host_crystal": {"space_group": "Pm-3m", "a_b_c_Å": {"PBEsol": [2.976, 2.976, 2.976], "r²SCAN": [2.983, 2.983, 2.983], "RPBE": [3.021, 3.021, 3.021]}, "volume_per_atom_Å3": {"PBEsol": 13.18, "r²SCAN": 13.27, "RPBE": 13.79}, "bulk_modulus_GPa": {"PBEsol": 219, "r²SCAN": 221, "RPBE": 194}, "elastic_constants_in_PBEsol_GPa": {"C11": 337, "C12": 160, "C44": 136}}, "structure_in_PBEsol": {"point_group_within_0.04_Å": "m-3m", "in_words": "One Mn has 8 Al at 2.64 Å and 6 Ru at 2.91 Å, and lies on a site of Ru, which in the perfect crystal has 8 neighbours at a mean 2.58 Å. The largest moments, in μB, are 2.83 on Mn.", "nearest_atoms_Å": ["Mn 0.00 0.00 0.00", "Al 1.52 1.52 1.52", "Al -1.52 1.52 1.52", "Al 1.52 1.52 -1.52", "Al -1.52 1.52 -1.52", "Al -1.52 -1.52 1.52", "Al 1.52 -1.52 1.52", "Al -1.52 -1.52 -1.52", "Al 1.52 -1.52 -1.52", "Ru 0.00 0.00 2.91", "Ru 2.91 0.00 0.00", "Ru -2.91 0.00 0.00", "Ru 0.00 0.00 -2.91", "Ru 0.00 2.91 0.00", "Ru 0.00 -2.91 0.00"]}, "change_in_the_cell's_moment_μB": {"PBEsol": 2.6, "r²SCAN": 1.4, "RPBE": 2.6}, "guest's_moment_μB": {"PBEsol": 2.8, "r²SCAN": 3.4, "RPBE": 3.1}, "Bader_charges_and_volumes_in_PBEsol": "Mn -0.15 e and 13.8 Å³; the perfect host's Al +1.95 e and 5.3 Å³; the perfect host's Ru -1.95 e and 21.1 Å³", "elastic_dipole_eV": {"PBEsol": [0.4, 0.4, 0.4, 0.0, 0.0, 0.0], "r²SCAN": [2.0, 2.0, 2.0, 0.0, 0.0, 0.0], "RPBE": [1.2, 1.2, 1.2, 0.0, 0.0, 0.0]}, "relaxation_volume_Å3": {"PBEsol": 0.3, "r²SCAN": 1.5, "RPBE": 1.0}, "slopes_of_the_formation_energy": {"meV_per_%_of_biaxial_strain": {"(0 0 1)": {"PBEsol": -4, "r²SCAN": -22, "RPBE": -12}}, "meV_per_%_of_strain_under_uniaxial_stress": {"[1 0 0]": {"PBEsol": -1, "r²SCAN": -7, "RPBE": -4}}}, "agreement_of_the_methods": "Each of the defect's volumes and slopes has 3 methods. Of the 2 that aren't close to zero, they agree on every sign, and their range is a median 81% of the largest size.", "series_in_PBEsol": {"hydrostatic_pressure": {"volume_change_%": [-1.5, 0.0, 1.5], "pressure_GPa": [3.41, 0.0, -3.17], "defect": {"change_in_formation_energy_meV": [3, 0, -8], "mean_distance_from_Mn_to_its_8_nearest_Al_Å": [2.62, 2.637, 2.653]}}, "biaxial_strain_on_(0 0 1)": {"strain_%": [-2.0, -1.0, 0.0, 1.0, 2.0], "stress_GPa": [-7.35, -3.56, 0.0, 3.35, 6.53], "volume_change_per_unit_strain": 1.05, "defect": {"change_in_formation_energy_meV": [-14, -1, 0, -8, -24], "mean_distance_from_Mn_to_its_8_nearest_Al_Å": [2.612, 2.624, 2.637, 2.649, 2.662]}}, "uniaxial_stress_along_[1 0 0]": {"strain_%": [-1.0, 0.0, 1.0], "stress_GPa": [-2.4, 0.0, 2.28], "volume_change_per_unit_strain": 0.36, "defect": {"change_in_formation_energy_meV": [0, 0, -3], "mean_distance_from_Mn_to_its_8_nearest_Al_Å": [2.632, 2.637, 2.641]}}}, "run_times": ["PBEsol relaxation, in the DFT code (128 atoms): 48 s on 32 vCPUs (AMD EPYC).", "PBEsol relaxation and search for lower states of the perfect supercell, in the DFT code (128 atoms): 69 s on 32 vCPUs (AMD EPYC).", "PBEsol relaxation and search for lower states, in the DFT code (128 atoms): 175 s on 32 vCPUs (AMD EPYC).", "PBEsol relaxations and searches for lower states under strain of the perfect supercell, in the DFT code, 3 runs (128 atoms): 167 to 805 s each on 32 vCPUs (AMD EPYC).", "PBEsol relaxations and searches for lower states under strain, in the DFT code, 3 runs (128 atoms): 431 to 2,220 s each on 32 vCPUs (AMD EPYC).", "r²SCAN relaxation and search for lower states of the perfect supercell, in the DFT code (128 atoms): 201 s on 32 vCPUs (AMD EPYC).", "r²SCAN relaxation and search for lower states, in the DFT code (128 atoms): 594 s on 32 vCPUs (AMD EPYC).", "RPBE relaxation and search for lower states of the perfect supercell, in the DFT code (128 atoms): 80 s on 32 vCPUs (AMD EPYC).", "RPBE relaxation and search for lower states, in the DFT code (128 atoms): 216 s on 32 vCPUs (AMD EPYC)."]}